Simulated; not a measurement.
{"material": "Fm-3m Co₂MnAl(111) on P-3m1 HfTe₂(0001)", "family": "joints between two conductors", "design": {"substrate": "HfTe2", "film": "Co2MnAl", "fit": 1}, "method": "One abrupt interface between two stoichiometric slabs in vacuum, at 0 K, with the film strained to the substrate. Indices are on the axes of each space group's standard setting. Each crystal was relaxed beforehand in r²SCAN+rVV10 in VASP. The learned potential PET-MAD ranked its faces and endings, and with D3 chose the arrangement, and but for magnetic metals and some other magnets set the film's thinning and inner displacements and each slab's far face, which DFT holds as they are. r²SCAN+rVV10 in our DFT code (PAW, 480 eV, dipole correction) relaxed up to 6 Å on each side of the interface, and the same atoms of each slab alone, for up to three pairs of endings. The values are those of the pair with the highest work of separation less the cost of its two cuts, which is the potential's less what the bare slabs gain in DFT.", "check_against_measurements": {"summary": "The works were compared with published values for 30 pairs. The 6 pairs of solid elements, whose values rest on estimated surface energies, were 0.27 J/m² off (root mean square), but the 24 of a metal on a carbide, nitride or boride, mostly measured as liquid drops and then raised by 28% (the median by which the solid metals' calculated surface energies exceed their liquids' measured surface tensions), were 1.3 J/m² too high on average, and their differences hardly beat predicting none (1.15 against 1.26 J/m²). The work functions of 41 faces, nearly all of elements, were 0.31 eV off, and 0.11 eV too low on average. Works between other compounds, and the distance, are unchecked. About a fifth of the library was added after this comparison: most of its magnets, ordered alloys and semimetals, every crystal of over 24 atoms, and those with Pr, Nd or a noble gas.", "properties": {"work of separation": {"bar": "missed, with an error in a change of 1.18 J/m², against a bar of 0.45 and 1.44 for predicting no change", "least_change_taken_as_resolved": "1.45 J/m²"}, "contact potential": {"bar": "missed, with an error in a change of 0.41 eV, against a bar of 0.30 and 0.82 for predicting no change", "least_change_taken_as_resolved": "0.45 eV"}}}, "warnings": ["r²SCAN often makes a magnetic metal's moments too large, as it may Co₂MnAl's.", "Nothing tests how far the two crystals would react in time, or whether this interface could be grown. Other faces, endings or oxygen contents can give very different values."], "caution": "Some of these results are doubtful; see the notes after them.", "substrate": {"formula": "HfTe2", "space_group": "P-3m1", "lattice_lengths_A": [3.964, 3.964, 6.768], "face": "(0001)", "cells_in_the_ending": 1, "outer_planes_before_relaxing": "Te, Hf at 1.7 Å", "on_the_relaxed_bare_face": "each element's outermost atom lies at a depth of 0.0 Å for Te and 1.8 Å for Hf", "bare_work_function_eV": 4.85}, "film": {"formula": "Co2MnAl", "space_group": "Fm-3m", "lattice_lengths_A": [5.646, 5.646, 5.646], "face": "(111)", "cells_in_the_ending": 1, "outer_planes_before_relaxing": "Co, Mn at 0.8 Å, Co at 1.6 Å, Al at 2.4 Å", "on_the_relaxed_bare_face": "each element's outermost atom lies at a depth of 0.0 Å for Co, 0.8 Å for Mn and 2.4 Å for Al", "note": "The lattice lengths are the unstrained crystal's, and the bare levels the strained film's.", "bare_work_function_eV": 4.21}, "fit": "1 cell of Co₂MnAl(111) on 1 of HfTe₂(0001), with [1-10] along [11-20], in 13.6 Å² and 22 atoms; the film is strained by −0.7% and −0.7% in the plane and +0.8% along its normal", "values": {"work_of_separation_J_per_m2": 2.06, "shortest_distance_across_A": 2.53, "contact_potential_eV": -0.64}, "standard_errors": {}, "definitions": {"work_of_separation_J_per_m2": "The energy to part the interface into two relaxed slabs, with the film still strained.", "shortest_distance_across_A": "The shortest distance between an atom of the substrate and one of the film.", "contact_potential_eV": "The film's work function less the substrate's, on the bare faces that join."}, "search": ["the learned potential PET-MAD, with D3's dispersion, relaxed 48 placings of 3 pairs of endings, and has a work of separation of 1.80 J/m² for this one", "HfTe₂ ends, before relaxing and in one cell of its face, in Te, Hf at 1.7 Å", "Co₂MnAl ends, before relaxing and in one cell of its face, in Co, Mn at 0.8 Å, Co at 1.6 Å, Al at 2.4 Å", "the potential has no spin, and was given Ni in place of Co and Cr in place of Mn", "in the search, magnetic Co₂MnAl kept its bulk's structure throughout"], "other_endings": ["in the same DFT with Co₂MnAl ending in Mn, Co at 0.8 Å, Al at 1.6 Å, Co at 2.4 Å, which ranks 1.18 J/m² behind: contact potential −0.92 eV and work of separation 1.19 J/m², with a bare work function of 3.93 eV for Co₂MnAl and Mn–Te nearest across (its joined cell's furthest atom, of Hf, moved 0.10 Å)", "in the same DFT with Co₂MnAl ending in Al, Co at 0.8 Å, Mn at 1.6 Å, Co at 2.4 Å, which ranks 1.36 J/m² behind: contact potential −0.49 eV and work of separation 0.80 J/m², with a bare work function of 4.36 eV for Co₂MnAl and Al–Te nearest across (its joined cell's furthest atom, of Hf, moved 0.09 Å)"], "bonding": "shortest distance across 2.53 Å (Mn–Te, the film's atom first); contacts within 1.17 times their covalent radii and 0.7 Å of both atoms' shortest: Mn–Te 7.3 per nm² at 2.53 Å, Co–Te 22.0 per nm² at 2.71–2.72 Å, Co–Hf 7.3 per nm² at 3.23 Å", "magnetism": ["bulk Co₂MnAl is ferromagnetic, with 0.8 µB on Co and 2.9 µB on Mn and 4.1 µB for each formula unit, which came lowest from 10 collinear starts in VASP's r²SCAN before it was relaxed, by 54 meV for each magnetic atom; longer and non-collinear orders weren't tried, and the real crystal's may differ", "in our DFT code's spheres, which differ from VASP's, its magnetic atoms nearest the interface have 1.5 µB on Co, against 1.8 µB on Co at the bare face; inside the slab they have 2.8 µB on Mn and 0.9 µB on Co", "with spins started as in the bulk, the joined cell has 18.4 µB, and its parts 19.9"], "moments_of_the_structures_atoms_bohr_magnetons": [-0.0, -0.0, -0.0, -0.0, 0.06, -0.01, -0.1, 1.24, 3.04, 1.03, -0.1, 0.84, 2.81, 0.88, -0.1, 0.86, 2.82, 1.03, -0.1, 1.09, 2.81, 1.53], "structure": {"cell_A": [[3.964, 0.0, 0.0], [-1.982, 3.433, 0.0], [0.0, 0.0, 38.4]], "symbols": "Te Hf Te Te Hf Te Al Co Mn Co Al Co Mn Co Al Co Mn Co Al Co Mn Co", "substrate_atoms": 6, "positions_from_the_learned_potential_A": [[1.98, 1.14, 7.04], [1.98, 3.42, 8.8], [-0.0, 2.29, 10.55], [1.99, 1.15, 13.82], [0.0, 0.0, 15.53], [-0.01, 2.29, 17.32], [0.45, 0.29, 31.36], [2.43, 1.43, 30.53], [0.45, 2.58, 29.71], [0.45, 0.29, 28.89], [2.43, 1.43, 28.07], [0.45, 2.58, 27.25], [0.45, 0.29, 26.43], [2.43, 1.43, 25.61], [0.45, 2.58, 24.79], [0.45, 0.29, 23.96], [2.43, 1.43, 23.14], [0.45, 2.58, 22.32], [0.45, 0.29, 21.5], [2.43, 1.43, 20.68], [0.45, 2.58, 19.86], [0.45, 0.29, 19.04]], "relaxed_positions_A": [[1.98, 1.14, 7.04], [1.98, 3.42, 8.8], [-0.0, 2.29, 10.55], [2.11, 1.24, 13.82], [0.13, 0.1, 15.53], [0.14, 2.39, 17.31], [0.15, 0.11, 31.19], [2.13, 1.25, 30.37], [0.15, 2.39, 29.55], [0.15, 0.11, 28.72], [2.13, 1.25, 27.9], [0.15, 2.39, 27.08], [0.15, 0.11, 26.26], [2.13, 1.25, 25.44], [0.15, 2.39, 24.62], [0.15, 0.1, 23.8], [2.13, 1.25, 22.97], [0.15, 2.39, 22.19], [0.15, 0.1, 21.32], [2.13, 1.24, 20.46], [0.14, 2.39, 19.84], [0.14, 0.09, 18.77]], "largest_force_eV_per_A": 0.066}, "notes_on_the_results": {"warnings": ["HfTe₂ has few states at its Fermi level, which its faces, strain or doping can therefore move, and it's calculated without spin–orbit coupling."]}, "run_times": ["structure search with the learned potential PET-MAD and D3 (22 atoms): 50 s on 16 vCPUs (Intel Xeon).", "r²SCAN+rVV10 relaxation of a slab in our DFT code, 7 runs (6 to 22 atoms): 14 to 344 s each on 16 vCPUs (Intel Xeon).", "r²SCAN+rVV10 single point of a slab in our DFT code, 7 runs (6 to 22 atoms): 26 to 1,043 s each on 16 vCPUs (Intel Xeon)."]}